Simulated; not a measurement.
{"formula": "YSc2Rh4Zn", "space_group": "R-3m", "property": "electric field gradients and quadrupole couplings", "method": {"name": "r²SCAN", "program": "dft", "known_error": "In our tests on 74 crystals, 83 quadrupole couplings of various elements lay typically 10% from the measured ones, and within 25% four times in five, though small ones can be far off."}, "notes": ["The gradients are for atoms at rest. Vzz is the tensor's principal value of largest size. A coupling is the size of eQVzz/h, for the isotope's tabulated quadrupole moment Q (Stone, IAEA, INDC(NDS)-0833, 2021). A site's number counts its element's sites in the structure's order."], "caution": "Some of these results are doubtful; see the notes after them.", "structure": {"cell": {"a": 4.518, "c": 22.383}, "sites": [["Y", "3a", 0, 0, 0], ["Sc", "6c", 0, 0, 0.2413], ["Rh", "6c", 0, 0, 0.1263], ["Rh", "6c", 0, 0, 0.3803], ["Zn", "3b", 0, 0, 0.5]], "relaxed_in": "r²SCAN", "starting_structure": "a calculated one from the Alexandria database"}, "values": {"sites": {"Y": {"Vzz_1e21_V_per_m2": 1.35, "asymmetry": 0.0}, "Sc": {"Vzz_1e21_V_per_m2": 0.87, "asymmetry": 0.0, "Vzz_axis": "along c (towards a neighbouring Rh)", "isotope": "45Sc", "quadrupole_coupling_size_MHz": 4.61, "highest_NQR_line_MHz": 0.988}, "Rh1": {"Vzz_1e21_V_per_m2": 8.21, "asymmetry": 0.0}, "Rh2": {"Vzz_1e21_V_per_m2": -6.06, "asymmetry": 0.0}, "Zn": {"Vzz_1e21_V_per_m2": -1.16, "asymmetry": 0.0, "isotope": "67Zn", "quadrupole_coupling_size_MHz": 3.44, "highest_NQR_line_MHz": 1.03}}}, "ground_state": {"method": "r²SCAN", "program": "dft", "energy_above_hull_meV_per_atom": 42, "magnetic_order": "none"}, "notes_on_the_results": {"notes": ["At Y, Rh1, Rh2 and Zn, a coarser mesh of k-points may change the gradient by up to a quarter, or by 0.04 × 10²¹ V/m² where it is small."]}, "run_times": {"this_property": ["r²SCAN single point with electric field gradients (8 atoms, 2,916 k-points): 15 s on 16 vCPUs (AMD EPYC).", "r²SCAN single point with electric field gradients (8 atoms, 1,372 k-points): 25 s on 4 vCPUs (AMD EPYC).", "Together these used 5.7 vCPU-minutes."]}}